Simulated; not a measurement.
{"material": "I4/mcm CuAl₂(101) on P6₃/mmc Ti₂GaN(0001)", "family": "joints between two conductors", "design": {"substrate": "Ti2GaN", "film": "CuAl2", "fit": 1}, "method": "One abrupt interface between two stoichiometric slabs in vacuum, at 0 K, with the film strained to the substrate. Indices are on the axes of each space group's standard setting. Each crystal was relaxed beforehand in r²SCAN+rVV10 in VASP. The learned potential PET-MAD ranked its faces and endings, and with D3 chose the arrangement, and but for magnetic metals and some other magnets set the film's thinning and inner displacements and each slab's far face, which DFT holds as they are. r²SCAN+rVV10 in our DFT code (PAW, 480 eV, dipole correction) relaxed up to 6 Å on each side of the interface, and the same atoms of each slab alone, for up to three pairs of endings. The values are those of the pair with the highest work of separation less the cost of its two cuts, which is the potential's less what the bare slabs gain in DFT.", "check_against_measurements": {"summary": "The works were compared with published values for 30 pairs. The 6 pairs of solid elements, whose values rest on estimated surface energies, were 0.27 J/m² off (root mean square), but the 24 of a metal on a carbide, nitride or boride, mostly measured as liquid drops and then raised by 28% (the median by which the solid metals' calculated surface energies exceed their liquids' measured surface tensions), were 1.3 J/m² too high on average, and their differences hardly beat predicting none (1.15 against 1.26 J/m²). The work functions of 41 faces, nearly all of elements, were 0.31 eV off, and 0.11 eV too low on average. Works between other compounds, and the distance, are unchecked. About a fifth of the library was added after this comparison: most of its magnets, ordered alloys and semimetals, every crystal of over 24 atoms, and those with Pr, Nd or a noble gas.", "properties": {"work of separation": {"bar": "missed, with an error in a change of 1.18 J/m², against a bar of 0.45 and 1.44 for predicting no change", "least_change_taken_as_resolved": "1.45 J/m²"}, "contact potential": {"bar": "missed, with an error in a change of 0.41 eV, against a bar of 0.30 and 0.82 for predicting no change", "least_change_taken_as_resolved": "0.45 eV"}}}, "warnings": ["Nothing tests how far the two crystals would react in time, or whether this interface could be grown. Other faces, endings or oxygen contents can give very different values."], "caution": "Some of these results are doubtful; see the notes after them.", "substrate": {"formula": "Ti2GaN", "space_group": "P6_3/mmc", "lattice_lengths_A": [2.993, 2.993, 13.243], "face": "(0001)", "cells_in_the_ending": 1, "outer_planes_before_relaxing": "Ti, N at 1.2 Å, Ti at 2.3 Å", "on_the_relaxed_bare_face": "each element's outermost atom lies at a depth of 0.0 Å for Ti, 1.1 Å for N and 4.4 Å for Ga", "bare_work_function_eV": 4.88}, "film": {"formula": "CuAl2", "space_group": "I4/mcm", "lattice_lengths_A": [5.99, 5.99, 4.791], "face": "(101)", "cells_in_the_ending": 1, "outer_planes_before_relaxing": "Al, Cu at 0.3 Å, Al at 0.7 Å, Al at 1.9 Å", "on_the_relaxed_bare_face": "each element's outermost atom lies at a depth of 0.0 Å for Al and 0.3 Å for Cu", "note": "The lattice lengths are the unstrained crystal's, and the bare levels the strained film's.", "bare_work_function_eV": 4.64}, "fit": "4 cells of CuAl₂(101) on 12 of Ti₂GaN(0001), with [010] along [11-20], in 93.1 Å² and 180 atoms; the film is strained by +1.4% and −0.1% in the plane and −0.7% along its normal", "values": {"work_of_separation_J_per_m2": 3.79, "shortest_distance_across_A": 2.55, "contact_potential_eV": -0.23}, "standard_errors": {}, "definitions": {"work_of_separation_J_per_m2": "The energy to part the interface into two relaxed slabs, with the film still strained.", "shortest_distance_across_A": "The shortest distance between an atom of the substrate and one of the film.", "contact_potential_eV": "The film's work function less the substrate's, on the bare faces that join."}, "search": ["the learned potential PET-MAD, with D3's dispersion, relaxed 32 placings of 2 pairs of endings, and has a work of separation of 4.33 J/m² for this one", "Ti₂GaN ends, before relaxing and in one cell of its face, in Ti, N at 1.2 Å, Ti at 2.3 Å", "CuAl₂ ends, before relaxing and in one cell of its face, in Al, Cu at 0.3 Å, Al at 0.7 Å, Al at 1.9 Å"], "other_endings": [], "bonding": "shortest distance across 2.55 Å (Cu–Ti, the film's atom first); contacts within 1.17 times their covalent radii and 0.7 Å of both atoms' shortest: Cu–Ti 12.9 per nm² at 2.55–3.15 Å, Al–Ti 25.8 per nm² at 2.63–3.26 Å", "structure": {"cell_A": [[-5.986, 0.0, 0.0], [0.0, -15.552, 0.0], [0.0, 0.0, 38.4]], "symbols": "Ga Ti N Ti Ga Ti N Ti Ga Ti N Ti Ga Ti N Ti Ga Ti N Ti Ga Ti N Ti Ga Ti N Ti Ga Ti N Ti Ga Ti N Ti Ga Ti N Ti Ga Ti N Ti Ga Ti N Ti Ga Ti N Ti Ga Ti N Ti Ga Ti N Ti Ga Ti N Ti Ga Ti N Ti Ga Ti N Ti Ga Ti N Ti Ga Ti N Ti Ga Ti N Ti Ga Ti N Ti Ga Ti N Ti Ga Ti N Ti Al Cu Al Al Cu Al Al Cu Al Al Cu Al Al Cu Al Al Cu Al Al Cu Al Al Cu Al Al Cu Al Al Cu Al Al Cu Al Al Cu Al Al Cu Al Al Cu Al Al Cu Al Al Cu Al Al Cu Al Al Cu Al Al Cu Al Al Cu Al Al Cu Al Al Cu Al Al Cu Al Al Cu Al Al Cu Al Al Cu Al Al Cu Al Al Cu Al", "substrate_atoms": 96, "positions_from_the_learned_potential_A": [[-4.49, -11.23, 6.81], [-3.0, -12.1, 8.97], [-4.49, -12.96, 10.12], [-4.49, -11.23, 11.28], [-2.99, -12.1, 13.42], [-4.47, -11.23, 15.54], [-4.47, -12.97, 16.71], [-2.98, -12.06, 17.83], [-1.5, -11.23, 6.81], [-0.0, -12.1, 8.97], [-1.5, -12.96, 10.12], [-1.5, -11.23, 11.28], [0.0, -12.1, 13.42], [-1.49, -11.23, 15.54], [-1.49, -12.97, 16.73], [-5.96, -12.07, 17.77], [-3.0, -8.64, 6.81], [-1.5, -9.5, 8.97], [-3.0, -10.37, 10.12], [-3.0, -8.64, 11.28], [-1.5, -9.5, 13.42], [-2.98, -8.63, 15.54], [-2.97, -10.35, 16.68], [-1.48, -9.48, 17.84], [-4.49, -6.05, 6.81], [-3.0, -6.91, 8.97], [-4.49, -7.77, 10.12], [-4.49, -6.05, 11.28], [-2.99, -6.91, 13.42], [-4.5, -6.06, 15.54], [-4.49, -7.76, 16.68], [-3.0, -6.89, 17.85], [-0.0, -8.64, 6.81], [-4.49, -9.5, 8.97], [-0.0, -10.37, 10.12], [-0.01, -8.64, 11.28], [-4.49, -9.5, 13.42], [-5.98, -8.63, 15.53], [-5.98, -10.34, 16.67], [-4.48, -9.47, 17.79], [-1.5, -6.05, 6.81], [-0.0, -6.91, 8.97], [-1.5, -7.77, 10.12], [-1.5, -6.05, 11.28], [0.0, -6.91, 13.42], [-1.5, -6.06, 15.54], [-1.49, -7.76, 16.71], [-5.97, -6.89, 17.86], [-3.0, -3.46, 6.81], [-1.5, -4.32, 8.97], [-3.0, -5.18, 10.12], [-3.0, -3.45, 11.28], [-1.5, -4.32, 13.42], [-3.0, -3.46, 15.54], [-3.01, -5.2, 16.64], [-1.55, -4.38, 17.8], [-4.49, -0.87, 6.81], [-3.0, -1.73, 8.97], [-4.49, -2.59, 10.12], [-4.49, -0.86, 11.28], [-2.99, -1.73, 13.42], [-4.51, -0.85, 15.57], [-4.52, -2.59, 16.67], [-3.03, -1.76, 17.77], [-0.0, -3.46, 6.81], [-4.49, -4.32, 8.97], [-0.0, -5.18, 10.12], [-0.01, -3.45, 11.28], [-4.49, -4.32, 13.42], [-0.02, -3.45, 15.55], [-0.02, -5.18, 16.66], [-4.5, -4.32, 17.8], [-1.5, -0.87, 6.81], [-0.0, -1.73, 8.97], [-1.5, -2.59, 10.12], [-1.5, -0.86, 11.28], [0.0, -1.73, 13.42], [-1.49, -0.86, 15.59], [-1.51, -2.61, 16.72], [-0.02, -1.78, 17.86], [-3.0, -13.83, 6.81], [-1.5, -14.69, 8.97], [-3.0, -15.55, 10.12], [-3.0, -13.82, 11.28], [-1.5, -14.69, 13.42], [-2.98, -13.84, 15.59], [-2.99, -0.0, 16.72], [-1.49, -14.7, 17.98], [-0.0, -13.83, 6.81], [-4.49, -14.69, 8.97], [-0.0, -15.55, 10.12], [-0.01, -13.82, 11.28], [-4.49, -14.69, 13.42], [-5.99, -13.84, 15.59], [-0.0, -0.01, 16.75], [-4.47, -14.69, 17.94], [-3.07, -10.85, 31.59], [-1.43, -12.64, 31.39], [-0.4, -10.32, 31.0], [-2.39, -8.8, 29.85], [-1.39, -14.28, 29.48], [-2.39, -11.97, 29.12], [-0.45, -10.43, 27.99], [-1.42, -8.06, 27.63], [-0.44, -13.49, 27.29], [-2.36, -11.97, 26.14], [-1.41, -9.61, 25.79], [-5.35, -11.13, 25.44], [-0.48, -13.47, 24.35], [-1.43, -11.16, 23.94], [-0.5, -8.79, 23.56], [-5.46, -11.25, 22.39], [-1.41, -12.77, 22.0], [-2.81, -10.7, 21.96], [-5.95, -8.73, 20.04], [-5.8, -13.36, 19.95], [-1.26, -11.24, 19.94], [-0.07, -6.96, 31.59], [-4.43, -8.76, 31.39], [-3.39, -6.43, 31.0], [-5.38, -4.91, 29.85], [-4.38, -10.39, 29.48], [-5.38, -8.08, 29.12], [-3.44, -6.54, 27.99], [-4.41, -4.17, 27.63], [-3.44, -9.6, 27.29], [-5.36, -8.09, 26.14], [-4.4, -5.72, 25.79], [-2.36, -7.25, 25.44], [-3.47, -9.56, 24.34], [-4.42, -7.26, 23.89], [-3.44, -4.95, 23.55], [-2.42, -7.3, 22.33], [-4.48, -8.93, 22.02], [-5.44, -6.6, 21.71], [-3.28, -4.99, 20.19], [-4.54, -11.01, 20.02], [-2.99, -8.72, 20.02], [-3.07, -3.08, 31.59], [-1.43, -4.87, 31.39], [-0.4, -2.55, 31.0], [-2.39, -1.02, 29.85], [-1.39, -6.5, 29.48], [-2.39, -4.19, 29.12], [-0.45, -2.66, 27.99], [-1.42, -0.29, 27.63], [-0.44, -5.71, 27.29], [-2.36, -4.2, 26.14], [-1.41, -1.83, 25.79], [-5.35, -3.36, 25.44], [-0.45, -5.73, 24.25], [-1.4, -3.38, 23.9], [-0.43, -1.04, 23.56], [-5.35, -3.39, 22.4], [-1.4, -4.96, 22.0], [-2.61, -2.81, 21.83], [-5.93, -0.42, 20.16], [-1.45, -6.64, 20.08], [-0.02, -4.47, 20.0], [-0.07, -14.74, 31.59], [-4.43, -0.98, 31.39], [-3.39, -14.21, 31.0], [-5.38, -12.69, 29.85], [-4.38, -2.61, 29.48], [-5.38, -0.3, 29.12], [-3.44, -14.32, 27.99], [-4.41, -11.95, 27.63], [-3.44, -1.82, 27.29], [-5.36, -0.31, 26.14], [-4.4, -13.5, 25.79], [-2.36, -15.02, 25.44], [-3.43, -1.86, 24.31], [-4.36, -15.1, 24.01], [-3.45, -12.74, 23.63], [-2.32, -15.03, 22.46], [-4.38, -1.07, 22.05], [-5.32, -14.26, 22.04], [-3.19, -13.34, 20.24], [-4.33, -2.58, 20.04], [-2.82, -0.54, 20.08]], "relaxed_positions_A": [[-4.49, -11.23, 6.81], [-3.0, -12.1, 8.97], [-4.49, -12.96, 10.12], [-4.49, -11.23, 11.28], [-2.99, -12.1, 13.42], [-4.47, -11.24, 15.55], [-4.47, -12.97, 16.73], [-2.98, -12.05, 17.85], [-1.5, -11.23, 6.81], [-0.0, -12.1, 8.97], [-1.5, -12.96, 10.12], [-1.5, -11.23, 11.28], [0.0, -12.1, 13.42], [-1.49, -11.23, 15.55], [-1.49, -12.96, 16.75], [-5.95, -12.07, 17.79], [-3.0, -8.64, 6.81], [-1.5, -9.5, 8.97], [-3.0, -10.37, 10.12], [-3.0, -8.64, 11.28], [-1.5, -9.5, 13.42], [-2.98, -8.63, 15.55], [-2.97, -10.35, 16.69], [-1.47, -9.49, 17.85], [-4.49, -6.05, 6.81], [-3.0, -6.91, 8.97], [-4.49, -7.77, 10.12], [-4.49, -6.05, 11.28], [-2.99, -6.91, 13.42], [-4.5, -6.05, 15.55], [-4.48, -7.76, 16.7], [-3.0, -6.89, 17.87], [-0.0, -8.64, 6.81], [-4.49, -9.5, 8.97], [-0.0, -10.37, 10.12], [-0.01, -8.64, 11.28], [-4.49, -9.5, 13.42], [-5.99, -8.63, 15.55], [-5.98, -10.35, 16.68], [-4.48, -9.47, 17.8], [-1.5, -6.05, 6.81], [-0.0, -6.91, 8.97], [-1.5, -7.77, 10.12], [-1.5, -6.05, 11.28], [0.0, -6.91, 13.42], [-1.5, -6.06, 15.55], [-1.49, -7.76, 16.72], [-5.97, -6.89, 17.89], [-3.0, -3.46, 6.81], [-1.5, -4.32, 8.97], [-3.0, -5.18, 10.12], [-3.0, -3.45, 11.28], [-1.5, -4.32, 13.42], [-3.0, -3.45, 15.55], [-3.01, -5.2, 16.66], [-1.54, -4.39, 17.83], [-4.49, -0.87, 6.81], [-3.0, -1.73, 8.97], [-4.49, -2.59, 10.12], [-4.49, -0.86, 11.28], [-2.99, -1.73, 13.42], [-4.5, -0.85, 15.59], [-4.51, -2.59, 16.7], [-3.02, -1.76, 17.83], [-0.0, -3.46, 6.81], [-4.49, -4.32, 8.97], [-0.0, -5.18, 10.12], [-0.01, -3.45, 11.28], [-4.49, -4.32, 13.42], [-0.02, -3.45, 15.56], [-0.01, -5.18, 16.68], [-4.5, -4.31, 17.83], [-1.5, -0.87, 6.81], [-0.0, -1.73, 8.97], [-1.5, -2.59, 10.12], [-1.5, -0.86, 11.28], [0.0, -1.73, 13.42], [-1.5, -0.86, 15.61], [-1.51, -2.62, 16.76], [-0.01, -1.76, 17.89], [-3.0, -13.83, 6.81], [-1.5, -14.69, 8.97], [-3.0, -15.55, 10.12], [-3.0, -13.82, 11.28], [-1.5, -14.69, 13.42], [-2.98, -13.84, 15.6], [-2.99, -0.0, 16.75], [-1.49, -14.69, 18.02], [-0.0, -13.83, 6.81], [-4.49, -14.69, 8.97], [-0.0, -15.55, 10.12], [-0.01, -13.82, 11.28], [-4.49, -14.69, 13.42], [-5.99, -13.85, 15.6], [-0.0, -0.01, 16.77], [-4.48, -14.68, 17.95], [-3.07, -10.9, 31.64], [-1.44, -12.7, 31.44], [-0.4, -10.37, 31.05], [-2.39, -8.85, 29.9], [-1.4, -14.33, 29.53], [-2.39, -12.02, 29.17], [-0.45, -10.48, 28.04], [-1.42, -8.11, 27.68], [-0.45, -13.54, 27.35], [-2.37, -12.02, 26.19], [-1.41, -9.66, 25.84], [-5.36, -11.18, 25.49], [-0.48, -13.53, 24.38], [-1.44, -11.19, 23.97], [-0.49, -8.81, 23.62], [-5.44, -11.29, 22.45], [-1.38, -12.8, 22.05], [-2.83, -10.74, 21.99], [-5.96, -8.72, 20.07], [-5.79, -13.37, 19.97], [-1.26, -11.26, 19.98], [-0.08, -7.01, 31.64], [-4.43, -8.81, 31.44], [-3.39, -6.48, 31.05], [-5.39, -4.96, 29.9], [-4.39, -10.44, 29.53], [-5.39, -8.13, 29.17], [-3.45, -6.59, 28.04], [-4.42, -4.22, 27.68], [-3.44, -9.65, 27.35], [-5.36, -8.14, 26.19], [-4.4, -5.77, 25.84], [-2.36, -7.3, 25.49], [-3.49, -9.61, 24.38], [-4.42, -7.29, 23.93], [-3.45, -4.96, 23.6], [-2.42, -7.31, 22.36], [-4.47, -8.95, 22.04], [-5.48, -6.62, 21.77], [-3.27, -4.95, 20.2], [-4.55, -11.0, 20.01], [-3.0, -8.72, 20.03], [-3.07, -3.13, 31.64], [-1.44, -4.92, 31.44], [-0.4, -2.6, 31.05], [-2.39, -1.08, 29.9], [-1.4, -6.55, 29.53], [-2.39, -4.24, 29.17], [-0.45, -2.71, 28.04], [-1.42, -0.34, 27.68], [-0.45, -5.76, 27.35], [-2.37, -4.25, 26.19], [-1.41, -1.88, 25.84], [-5.36, -3.41, 25.49], [-0.47, -5.77, 24.31], [-1.4, -3.41, 23.94], [-0.44, -1.06, 23.63], [-5.32, -3.42, 22.47], [-1.42, -4.96, 22.03], [-2.57, -2.77, 21.84], [-5.98, -0.42, 20.23], [-1.45, -6.61, 20.06], [-0.04, -4.44, 20.04], [-0.08, -14.79, 31.64], [-4.43, -1.03, 31.44], [-3.39, -14.26, 31.05], [-5.39, -12.74, 29.9], [-4.39, -2.66, 29.53], [-5.39, -0.35, 29.17], [-3.45, -14.37, 28.04], [-4.42, -12.0, 27.68], [-3.44, -1.87, 27.35], [-5.36, -0.36, 26.19], [-4.4, -13.55, 25.84], [-2.36, -15.07, 25.49], [-3.44, -1.92, 24.35], [-4.37, -15.15, 24.07], [-3.45, -12.76, 23.7], [-2.34, -15.06, 22.52], [-4.41, -1.09, 22.12], [-5.22, -14.24, 22.07], [-3.17, -13.33, 20.26], [-4.39, -2.55, 20.08], [-2.87, -0.51, 20.13]], "largest_force_eV_per_A": 0.025}, "notes_on_the_results": {"warnings": ["The joined cell has rearranged, moving an atom of Cu in CuAl₂ by 1.8 Å, and another search could end elsewhere."]}, "run_times": ["structure search with the learned potential PET-MAD and D3 (180 atoms): 270 s on 16 vCPUs (AMD EPYC).", "r²SCAN+rVV10 relaxation of a slab in our DFT code, 3 runs (84 to 180 atoms): 83 to 854 s each on 16 vCPUs (AMD EPYC, Intel Xeon).", "r²SCAN+rVV10 single point of a slab in our DFT code, 3 runs (84 to 180 atoms): 40 to 379 s each on 16 vCPUs (AMD EPYC)."]}